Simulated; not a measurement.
{"formula": "CsLiHgCl4", "space_group": "P2_1/m", "property": "electric field gradients and quadrupole couplings", "method": {"name": "r²SCAN+rVV10", "program": "dft", "known_error": "These runs use's own PAW data, which differ from the ground state's."}, "notes": ["The gradients are for atoms at rest. Vzz is the tensor's principal value of largest size. A coupling is the size of eQVzz/h, for the isotope's tabulated quadrupole moment Q (Stone, IAEA, INDC(NDS)-0833, 2021). A site's number counts its element's sites in the structure's order.", "Spin–orbit coupling is left out, which can move the gradients at and beside Hg. In our tests it moved some heavy elements' by next to nothing, and Bi's in Bi₂Se₃ by over half.", "We haven't compared a gradient at Hg with measurement, so the known error doesn't cover it.", "The remaining notes are on the crystal's structure and ground state.", "The gap of a halide in r²SCAN+rVV10 is typically 25 to 35% too narrow, by our tests."], "caution": "Some of these results are doubtful; see the notes after them.", "structure": {"cell": {"a": 6.45, "b": 6.962, "c": 9.052, "beta": 102.73}, "sites": [["Cs", "2e", 0.2216, 0.25, 0.0486], ["Li", "2e", 0.1116, 0.25, 0.4924], ["Hg", "2e", 0.7326, 0.25, 0.6579], ["Cl", "2e", 0.4559, 0.25, 0.4299], ["Cl", "2e", 0.6734, 0.25, 0.9196], ["Cl", "4f", 0.046, 0.0031, 0.6922]], "relaxed_in": "r²SCAN+rVV10", "starting_structure": "a calculated one from the Alexandria database"}, "values": {"sites": {"Cs": {"Vzz_1e21_V_per_m2": -2.97, "asymmetry": 0.07, "isotope": "133Cs", "quadrupole_coupling_size_MHz": 0.246, "highest_NQR_line_MHz": 0.053}, "Li": {"Vzz_1e21_V_per_m2": 0.048, "asymmetry": 0.34, "isotope": "7Li", "quadrupole_coupling_size_MHz": 0.047, "highest_NQR_line_MHz": 0.024}, "Hg": {"Vzz_1e21_V_per_m2": -21.1, "asymmetry": 0.98, "isotope": "201Hg", "quadrupole_coupling_size_MHz": 197, "highest_NQR_line_MHz": 114}, "Cl1": {"Vzz_1e21_V_per_m2": 18.0, "asymmetry": 0.19, "isotope": "35Cl", "quadrupole_coupling_size_MHz": 35.5, "highest_NQR_line_MHz": 17.9}, "Cl2": {"Vzz_1e21_V_per_m2": 14.5, "asymmetry": 0.09, "isotope": "35Cl", "quadrupole_coupling_size_MHz": 28.6, "highest_NQR_line_MHz": 14.3}, "Cl3": {"Vzz_1e21_V_per_m2": 9.44, "asymmetry": 0.07, "isotope": "35Cl", "quadrupole_coupling_size_MHz": 18.6, "highest_NQR_line_MHz": 9.33}}}, "ground_state": {"method": "r²SCAN+rVV10", "program": "dft", "energy_above_hull_meV_per_atom": 63, "magnetic_order": "none"}, "notes_on_the_results": {"notes": ["Where the asymmetry is near 1, Vzz's sign and axis say little."]}, "run_times": {"this_property": ["r²SCAN+rVV10 single point with electric field gradients (14 atoms, 96 k-points): 22 s on 4 vCPUs (Intel Xeon)."]}}